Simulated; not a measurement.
{"material": "Hf0.5Zr0.5O2 with uncompensated vacancies on 3.12% of the O sites, as a (111) film at 0% biaxial strain", "wanted": "its permittivity, stiffness and piezoelectric constants", "series": ["Hf0.5Zr0.5O2 with n uncompensated anion vacancies, in a cell of 32 formula units, as a (111) film at 0% strain: the number n changes", "Fluorite oxides with 2 uncompensated anion vacancies, in a cell of 32 formula units, as a (111) film at 0% strain: the host changes", "Hf0.5Zr0.5O2 with 2 uncompensated anion vacancies, in a cell of 32 formula units, as a (111) film: the strain changes"], "method": "Plane-wave PAW DFT in our DFT code, at 0 K, in a neutral periodic cell of 32 formula units, Hf16Zr16O62, with a smooth cutoff centred at 570 eV (510 in HSE06). Structures were searched with the learned potential PET-MAD, and relaxed on the forces of r²SCAN+rVV10. The cations are in one fixed quasi-random arrangement. Vacancies and guest anions are on the lowest sites that a search of each stress-free phase found. The search for the tetragonal phase leans against forms in which Hf and Zr lose their eighth bond, so such a form can lie lower. The film is a bulk cell with no surfaces, whose plane is held at this strain from the same composition's stress-free polar phase (positive is tensile). It can stretch and shear out of that plane. The other phases are clamped to that plane, each in the lowest of the orientations that fit it best. One that wasn't found may last in an orientation that fits less well. Values in r²SCAN, PBEsol and LDA are each relaxed again in that functional, on its own lattice. Gaps are between the last filled and the first empty level on four k-points that include Γ, after a search for lower electronic states, and HSE06's are on the r²SCAN+rVV10 structures. Optical permittivities and Born charges are by perturbation theory, on k-points that our DFT code refines. The ions' harmonic response, the stiffness and the Berry phases are by finite differences on the k-point (¼, ¼, ¼).", "definitions": "Permittivities are relative and at fixed strain, stiffnesses are at fixed field, and piezoelectric constants are the proper ones. All are those of one domain, with no part from moving walls, hopping defects or a change of phase. Axes 1, 2 and 3 are x, y and z, which lie along or near each cell's a, b and c. In the polar phase a is the long axis, and c points along the polarisation as counted from the fluorite structure. The tetragonal phase has a cell like the fluorite's, and its fourfold axis is that of its largest shift, which is usually a. d33f is along the normal of the film, with the plane across it clamped. A mean is a third of the trace. Stiffnesses are the slopes of the stress in the strained state, and C13 is that of σ3. The effective polar frequency is that at which one vibration with all the Born charges' strength would give the ions' part of the permittivity. The shifts are means along axis 3, for a field or a strain along it, and linearity is tested only there. Coordinations are Hoppe's effective ones.", "known_errors": ["Mean errors of r²SCAN+rVV10 against measurements at room temperature, with marks that were set beforehand: monoclinic and polar fluorites' static permittivity, 17% on 4 values (mark 25%); bulk yttria-stabilised zirconia's static permittivity, 21% on 4 values (mark 20%) and 44% on 1 change with doping, which misses; doped tetragonal and cubic films' static permittivity, 41% on 6 values (mark 25%), which misses; yttria-stabilised zirconia's optical permittivity, 9% on 1 value (mark 10%).", "For HfO2 and its alloys alone, the sizes were off by these amounts: static permittivity −31 to +145% (8 values).", "For ZrO2 and its alloys alone, the sizes were off by these amounts: static permittivity −11 to +27% (6 values); optical permittivity +9% (1 value).", "Laboratories differ by up to about half on these permittivities. Stiffnesses, piezoelectric constants, strained films and uncompensated vacancies weren't checked against measurements.", "Against denser k-meshes, in one or two doped cells, the semilocal permittivities, stiffnesses and e33 moved by 0.2% at most, and the shears' e by under 2%, but the one k-point splits tetragonal HfO2's two equal principal values by up to 6%.", "In 16 polar cells VASP, along our DFT code's patterns of shifts, differed on average by 2.9% in the ions' part of ε33, 3.7% in e33 and 0.6% in C33.", "In 3 doped hafnias, the standard deviation between two or three quasi-random arrangements was 0 to 2% in the monoclinic phase's mean static permittivity, 1 to 5% in the polar one's, 18 to 39% in the tetragonal one's and 7 to 43% in e33.", "In 5 doped zirconias, the standard deviation between two or three quasi-random arrangements was 0 to 1% in the monoclinic phase's mean static permittivity, 1 to 10% in the polar one's, 2 to 7% in the tetragonal one's and 3 to 32% in e33."], "phases": {"polar orthorhombic (Pca2₁)": {"mean_static_permittivity": {"r²SCAN+rVV10": 22.9, "r²SCAN": 23.6, "PBEsol": 24.2, "LDA": 22.8}, "static_permittivity_normal_to_the_film": {"r²SCAN+rVV10": 22.9, "r²SCAN": 23.6, "PBEsol": 24.2, "LDA": 22.7}, "static_permittivity_11_22_33": {"r²SCAN+rVV10": [20.4, 24.7, 23.6], "r²SCAN": [20.8, 25.6, 24.3], "PBEsol": [21.7, 26.5, 24.4], "LDA": [20.5, 24.9, 22.9]}, "mean_optical_permittivity": {"r²SCAN+rVV10": 5.29, "r²SCAN": 5.27, "PBEsol": 5.81, "LDA": 5.83}, "e33_C_per_m2": {"r²SCAN+rVV10": -1.85, "r²SCAN": -1.67, "PBEsol": -1.77, "LDA": -1.98}, "e31_C_per_m2": {"r²SCAN+rVV10": -1.42, "r²SCAN": -1.62, "PBEsol": -1.34, "LDA": -1.11}, "e32_C_per_m2": {"r²SCAN+rVV10": -1.59, "r²SCAN": -1.57, "PBEsol": -1.51, "LDA": -1.47}, "e15_C_per_m2": {"r²SCAN+rVV10": -0.21, "r²SCAN": -0.25, "PBEsol": -0.21, "LDA": -0.15}, "e24_C_per_m2": {"r²SCAN+rVV10": 0.67, "r²SCAN": 0.67, "PBEsol": 0.72, "LDA": 0.73}, "d33f_pm_per_V": {"r²SCAN+rVV10": -2.65, "r²SCAN": -2.76, "PBEsol": -2.48, "LDA": -2.29}, "C11_C22_C33_GPa": {"r²SCAN+rVV10": [387, 386, 352], "r²SCAN": [369, 386, 360], "PBEsol": [373, 370, 338], "LDA": [405, 387, 342]}, "C23_C13_C12_GPa": {"r²SCAN+rVV10": [122, 114, 154], "r²SCAN": [122, 107, 145], "PBEsol": [121, 114, 151], "LDA": [128, 128, 170]}, "C44_C55_C66_GPa": {"r²SCAN+rVV10": [92, 95, 134], "r²SCAN": [90, 89, 129], "PBEsol": [86, 89, 127], "LDA": [91, 98, 137]}, "gap_eV": {"r²SCAN+rVV10": 1.73, "r²SCAN": 1.71, "PBEsol": 1.41, "LDA": 1.38, "HSE06": 2.36}, "lattice_constants_A": {"r²SCAN+rVV10": [5.247, 5.044, 5.042], "r²SCAN": [5.261, 5.057, 5.059], "PBEsol": [5.239, 5.04, 5.034], "LDA": [5.195, 5.002, 4.989]}, "what_explains_them_in_r²SCAN+rVV10": {"volume_per_cation_site_A3": 33.37, "density_g_per_cm3": 8.254, "by_element": {"Hf": {"coordination": 6.7, "bond_A": 2.133, "bader_charge_e": 2.71, "mean_born_charge_e": 5.29, "shift_against_O_pm_per_MV_per_cm": 0.72, "shift_against_O_pm_per_percent_of_strain": -1.23}, "Zr": {"coordination": 6.4, "bond_A": 2.14, "bader_charge_e": 2.55, "mean_born_charge_e": 5.12, "shift_against_O_pm_per_MV_per_cm": 0.8, "shift_against_O_pm_per_percent_of_strain": -1.41}, "O": {"coordination": 3.4, "bond_A": 2.135, "bader_charge_e": -1.36, "mean_born_charge_e": -2.69}}, "mean_stress_in_the_plane_GPa": 0.1, "anions'_mean_polar_shift_A": 0.306, "vacancies'_and_guest_anions'_sites": [{"what": "anion vacancy", "bonded_sites": ["Zr", "Zr", "Zr", "Zr"], "nearest_vacancy_A": 3.5}, {"what": "anion vacancy", "bonded_sites": ["Hf", "Zr", "Zr", "Zr"], "nearest_vacancy_A": 3.5}], "effective_polar_frequency_per_cm": 315, "ions'_part_of_the_permittivity_33": {"linear": 18.5, "between fields of ±1 MV/cm": 18.5}, "with_the_ions_clamped": {"e33_C_per_m2": 0.65, "C33_GPa": 420}, "ions'_part_of_e33_C_per_m2": {"linear": -2.49, "between strains of ±0.5%": -2.5}}}, "tetragonal (P4₂/nmc)": {"orientation": "It has its fourfold axis at about 55° to the film's normal.", "mean_static_permittivity": {"r²SCAN+rVV10": 60.2, "r²SCAN": 75.4, "PBEsol": 64.3, "LDA": 48.3}, "static_permittivity_normal_to_the_film": {"r²SCAN+rVV10": 66.8, "r²SCAN": 85.6, "PBEsol": 70.0, "LDA": 50.6}, "static_permittivity's_principal_values": {"r²SCAN+rVV10": [18.0, 69.1, 93.5], "r²SCAN": [18.0, 86.5, 121.7], "PBEsol": [19.2, 75.1, 98.6], "LDA": [19.5, 56.0, 69.4]}, "mean_optical_permittivity": {"r²SCAN+rVV10": 5.35, "r²SCAN": 5.32, "PBEsol": 5.89, "LDA": 5.97}, "gap_eV": {"r²SCAN+rVV10": 1.32, "r²SCAN": 1.34, "PBEsol": 1.01, "LDA": 0.92, "HSE06": 1.92}, "lattice_constants_A": {"r²SCAN+rVV10": [5.186, 5.057, 5.057], "r²SCAN": [5.207, 5.07, 5.068], "PBEsol": [5.171, 5.05, 5.051], "LDA": [5.113, 5.012, 5.012]}, "share_of_Hf_and_Zr_with_eight_bonds_of_those_that_vacancies_allow": {"r²SCAN+rVV10": 1.0, "r²SCAN": 1.0, "PBEsol": 1.0, "LDA": 1.0}, "what_explains_them_in_r²SCAN+rVV10": {"angles_deg": [89.7, 90.6, 90.5], "volume_per_cation_site_A3": 33.15, "density_g_per_cm3": 8.307, "by_element": {"Hf": {"coordination": 6.5, "bond_A": 2.135, "bader_charge_e": 2.73, "mean_born_charge_e": 5.4, "shift_against_O_pm_per_MV_per_cm": 3.2}, "Zr": {"coordination": 6.4, "bond_A": 2.157, "bader_charge_e": 2.55, "mean_born_charge_e": 5.13, "shift_against_O_pm_per_MV_per_cm": 3.0}, "O": {"coordination": 3.3, "bond_A": 2.145, "bader_charge_e": -1.36, "mean_born_charge_e": -2.72}}, "mean_stress_in_the_plane_GPa": 0.0, "anions'_mean_tetragonal_shift_along_a_b_c_A": [0.26, 0.01, 0.01], "vacancies'_and_guest_anions'_sites": [{"what": "anion vacancy", "bonded_sites": ["Hf", "Zr", "Zr", "Zr"], "nearest_vacancy_A": 4.4}, {"what": "anion vacancy", "bonded_sites": ["Zr", "Zr", "Zr", "Zr"], "nearest_vacancy_A": 4.4}], "effective_polar_frequency_per_cm": 179, "ions'_part_of_the_permittivity_33": {"linear": 76.5, "between fields of ±1 MV/cm": 75.9}}}, "monoclinic (P2₁/c)": {"orientation": "It has its long axis (when stress-free) at about 55° to the film's normal, its twofold axis at about 55° to the film's normal and the normal within its acute angle.", "mean_static_permittivity": {"r²SCAN+rVV10": 27.4, "r²SCAN": 26.3, "PBEsol": 25.7, "LDA": 28.7}, "static_permittivity_normal_to_the_film": {"r²SCAN+rVV10": 21.9, "r²SCAN": 21.8, "PBEsol": 22.3, "LDA": 22.5}, "static_permittivity's_principal_values": {"r²SCAN+rVV10": [16.6, 23.8, 42.0], "r²SCAN": [16.6, 24.2, 38.1], "PBEsol": [17.3, 24.1, 35.6], "LDA": [17.2, 23.3, 45.5]}, "mean_optical_permittivity": {"r²SCAN+rVV10": 5.1, "r²SCAN": 5.08, "PBEsol": 5.6, "LDA": 5.63}, "gap_eV": {"r²SCAN+rVV10": 1.27, "r²SCAN": 1.26, "PBEsol": 0.96, "LDA": 0.92, "HSE06": 1.84}, "lattice_constants_A": {"r²SCAN+rVV10": [5.076, 5.177, 5.374], "r²SCAN": [5.087, 5.19, 5.398], "PBEsol": [5.073, 5.174, 5.369], "LDA": [5.033, 5.134, 5.31]}, "what_explains_them_in_r²SCAN+rVV10": {"angles_deg": [85.0, 88.2, 90.4], "volume_per_cation_site_A3": 35.16, "density_g_per_cm3": 7.834, "by_element": {"Hf": {"coordination": 6.3, "bond_A": 2.119, "bader_charge_e": 2.73, "mean_born_charge_e": 5.32, "shift_against_O_pm_per_MV_per_cm": 0.5}, "Zr": {"coordination": 5.9, "bond_A": 2.129, "bader_charge_e": 2.54, "mean_born_charge_e": 5.05, "shift_against_O_pm_per_MV_per_cm": 0.51}, "O": {"coordination": 3.2, "bond_A": 2.127, "bader_charge_e": -1.36, "mean_born_charge_e": -2.67}}, "mean_stress_in_the_plane_GPa": 3.5, "vacancies'_and_guest_anions'_sites": [{"what": "anion vacancy", "bonded_sites": ["Zr", "Zr", "Zr", "Zr"], "nearest_vacancy_A": 2.6}, {"what": "anion vacancy", "bonded_sites": ["Zr", "Zr", "Zr"], "nearest_vacancy_A": 2.6}], "effective_polar_frequency_per_cm": 274, "ions'_part_of_the_permittivity_33": {"linear": 12.4, "between fields of ±1 MV/cm": 12.4}}}}, "r²SCAN+rVV10_structure_of_the_polar_phase": {"cell_A": [[10.495, 0.007, -0.003], [0.0, 10.089, -0.003], [0.0, 0.007, 10.084]], "fractional_positions": {"Hf": "0.9846 0.9922 0.0001; 0.9839 0.9898 0.5004; 0.0173 0.7597 0.2504; 0.9844 0.4907 0.4987; 0.0164 0.2582 0.7505; 0.7339 0.7573 0.4998; 0.7330 0.2585 0.4998; 0.5162 0.7581 0.7491; 0.5169 0.7597 0.2495; 0.4842 0.4911 0.9982; 0.4835 0.4913 0.5001; 0.5155 0.2599 0.7493; 0.2657 0.9916 0.2501; 0.2337 0.7606 0.9993; 0.2344 0.7591 0.5004; 0.2326 0.2590 0.0009", "Zr": "0.0156 0.7574 0.7500; 0.9865 0.4907 0.0051; 0.0126 0.2602 0.2526; 0.7655 0.9913 0.7490; 0.7672 0.9901 0.2523; 0.7348 0.7578 0.0004; 0.7668 0.4904 0.7512; 0.7665 0.4923 0.2491; 0.7338 0.2568 0.9997; 0.4837 0.9909 0.9993; 0.4841 0.9906 0.5008; 0.5153 0.2583 0.2499; 0.2652 0.9920 0.7493; 0.2662 0.4915 0.7491; 0.2685 0.4951 0.2482; 0.2315 0.2574 0.4974", "O": "0.8673 0.8568 0.8754; 0.8822 0.8538 0.6239; 0.8694 0.8511 0.3756; 0.8843 0.8545 0.1250; 0.9344 0.5879 0.8150; 0.8162 0.5859 0.5627; 0.9413 0.5849 0.3146; 0.8162 0.5850 0.0656; 0.8697 0.3542 0.8808; 0.8828 0.3525 0.6241; 0.8678 0.3529 0.3692; 0.9348 0.0899 0.8179; 0.8152 0.0877 0.5647; 0.9360 0.0851 0.3193; 0.8178 0.0902 0.0707; 0.6165 0.8932 0.8743; 0.6327 0.8925 0.6248; 0.6175 0.8938 0.3753; 0.6331 0.8940 0.1248; 0.6847 0.6610 0.8164; 0.5670 0.6594 0.5679; 0.6875 0.6650 0.3162; 0.5661 0.6590 0.0691; 0.6164 0.3949 0.8744; 0.6327 0.3941 0.6244; 0.6158 0.3941 0.3759; 0.6371 0.3925 0.1245; 0.6845 0.1620 0.8147; 0.5658 0.1616 0.5675; 0.6846 0.1607 0.3190; 0.5646 0.1599 0.0680; 0.3672 0.8538 0.8738; 0.3831 0.8525 0.6243; 0.3671 0.8542 0.3737; 0.3820 0.8546 0.1248; 0.4357 0.5879 0.8172; 0.3173 0.5898 0.5670; 0.4382 0.5901 0.3178; 0.3159 0.5894 0.0631; 0.3677 0.3538 0.8745; 0.3836 0.3546 0.6240; 0.3622 0.3592 0.3744; 0.3841 0.3560 0.1228; 0.4354 0.0886 0.8150; 0.3141 0.0852 0.5645; 0.4336 0.0888 0.3169; 0.3141 0.0894 0.0672; 0.1171 0.8957 0.8757; 0.1326 0.8932 0.6241; 0.1186 0.8958 0.3749; 0.1329 0.8973 0.1253; 0.1856 0.6619 0.8181; 0.0668 0.6596 0.5659; 0.1849 0.6609 0.3200; 0.0672 0.6644 0.0689; 0.1187 0.3945 0.8738; 0.1309 0.3970 0.6165; 0.1304 0.3948 0.1318; 0.1858 0.1633 0.8167; 0.0652 0.1577 0.5715; 0.1846 0.1637 0.3140; 0.0639 0.1644 0.0613"}}, "notes_on_the_results": {"doubts": ["In every method the monoclinic cell lies 28 to 34% of the way from the pure phase to the tetragonal phase, so its permittivity can be far from an undistorted one's."]}, "run_times": ["one phase's search with PET-MAD, and its r²SCAN+rVV10 relaxations in our DFT code, 3 runs (96 atoms): 60 to 85 s each on 4 vCPUs (AMD EPYC).", "r²SCAN+rVV10 single points in our DFT code with a vacancy on each distinct site, and relaxations with steps from PET-MAD, 4 runs (94 to 95 atoms): 2,392 to 3,809 s each on 4 vCPUs (AMD EPYC).", "r²SCAN+rVV10 single points in our DFT code with a vacancy on each distinct site, and relaxations with steps from PET-MAD, 2 runs (94 atoms): 1,527 to 1,548 s each on 8 vCPUs (AMD EPYC).", "one phase's r²SCAN+rVV10 relaxations in our DFT code as a clamped film, with starts and steps from PET-MAD, 3 runs (94 atoms): 643 to 950 s each on 8 vCPUs (AMD EPYC, Intel Xeon).", "r²SCAN+rVV10 relaxations and responses to fields and strains, for 3 phases, in our DFT code (94 atoms): 5,184 s on 16 vCPUs (Intel Xeon).", "the phases relaxed again in r²SCAN, in our DFT code, with steps from PET-MAD (94 atoms): 1,697 s on 8 vCPUs (Intel Xeon).", "r²SCAN relaxations and responses to fields and strains, for 3 phases, in our DFT code (94 atoms): 4,864 s on 16 vCPUs (Intel Xeon).", "the phases relaxed again in PBEsol, in our DFT code, with steps from PET-MAD (94 atoms): 280 s on 8 vCPUs (AMD EPYC).", "PBEsol relaxations and responses to fields and strains, for 3 phases, in our DFT code (94 atoms): 2,361 s on 16 vCPUs (Intel Xeon).", "the phases relaxed again in LDA, in our DFT code, with steps from PET-MAD (94 atoms): 444 s on 8 vCPUs (AMD EPYC).", "LDA relaxations and responses to fields and strains, for 3 phases, in our DFT code (94 atoms): 3,001 s on 16 vCPUs (Intel Xeon).", "HSE06 single points in our DFT code, with a search for lower electronic states (94 atoms): 9,332 s on 16 vCPUs (Intel Xeon)."]}